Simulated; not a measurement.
{"formula": "C8H10BaN2O7", "space_group": "C2/c", "property": "Bader charges", "method": {"name": "r²SCAN+rVV10, with Bader's analysis of the density", "program": "our DFT code", "known_error": "In our tests on over 100 crystals, our DFT code's and VASP's mean charges of an element differed by 0.01 e in the median, and by about 0.3 e at most, in perchlorates, where our DFT code's match a calculation with all the electrons."}, "notes": ["Sites are numbered by element in the order of the structure's list, and are given only where an element's atoms differ by 0.05 e or more.", "A Bader charge is not an oxidation state: in a salt it's usually smaller, and in an alloy it also counts how the atoms share the space.", "Our own script averages the atoms' charges, and gives any maximum of the density on a bond between two like atoms of a non-metal or metalloid to those atoms.", "The remaining notes are on the crystal's structure and ground state.", "The gap in r²SCAN+rVV10 is typically 20 to 30% too narrow, by our tests."], "values": {"mean_charges_e": {"Ba": 1.72, "C": 0.99, "O": -1.28, "N": -1.31, "H": 0.19}, "charges_of_unlike_sites_e": {"C1": 1.76, "C2": 1.54, "C3": 0.33, "C4": 0.34, "H1": 0.13, "H2": 0.62, "H3": 0.05, "H4": 0.03, "H5": 0.12}, "mean_basin_volumes_Å3": {"Ba": 24.2, "C": 6.3, "O": 17.1, "N": 10.4, "H": 4.8}}, "structure": {"cell": {"a": 4.565, "b": 13.162, "c": 17.715, "beta": 94.51}, "sites": [["Ba", "4e", 0, 0.075, 0.25], ["C", "8f", 0.0655, 0.4313, 0.1448], ["C", "8f", 0.0865, 0.2077, 0.0594], ["C", "8f", 0.1207, 0.3718, 0.4161], ["C", "8f", 0.2033, 0.3555, 0.9816], ["O", "4e", 0, 0.7257, 0.25], ["O", "8f", 0.0484, 0.1673, 0.3906], ["O", "8f", 0.0433, 0.4873, 0.8334], ["O", "8f", 0.1877, 0.1036, 0.8319], ["N", "8f", 0.0529, 0.3054, 0.0402], ["H", "8f", 0.0429, 0.3856, 0.938], ["H", "8f", 0.07, 0.2265, 0.7897], ["H", "8f", 0.1737, 0.0797, 0.9934], ["H", "8f", 0.2355, 0.4261, 0.4542], ["H", "8f", 0.2158, 0.1721, 0.6115]], "relaxed_in": "r²SCAN+rVV10", "starting_structure": "a measured one from the Crystallography Open Database"}, "ground_state": {"method": "r²SCAN+rVV10", "program": "our DFT code", "energy_above_hull_meV_per_atom": 149, "magnetic_order": "none"}, "run_times": {"this_property": ["Our DFT code, r²SCAN+rVV10 single point with Bader charges (56 atoms, 90 k-points): 51 s on 16 vCPUs (AMD EPYC)."]}}